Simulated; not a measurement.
{"formula": "CoAu2F8", "space_group": "C2/m", "property": "magnetic moments under pressure", "method": {"name": "r²SCAN+U+rVV10 (U = 2.3 eV on Co), from cells of slightly less and more volume with the shape and atoms relaxed, at 0 K", "program": "dft", "known_error": "In our tests of r²SCAN on three strongly magnetic metals, the net moment's fall with pressure was within 12% of the measured one in two of them, but three times too small in YFe₂, and in 29 crystals whose d ln m/d ln V was 1 or more, another meta-GGA found no magnetic order in half, and typically differed by a factor of two in the rest."}, "notes": ["Its molecules, chains or layers are only weakly bound to one another, so the modulus, and any slope per GPa, is rough.", "The values leave out spin–orbit coupling.", "The remaining notes are on the crystal's structure and ground state.", "r²SCAN+U+rVV10 can choose the wrong magnetic order, or give one to a crystal that really has none."], "caution": "The crystal's structure or ground state is in some doubt; see the notes after the results.", "structure": {"cell": {"a": 10.289, "b": 6.798, "c": 4.195, "beta": 105.75}, "sites": [["Co", "2a", 0, 0, 0], ["Au", "4i", 0.3633, 0, 0.7558], ["F", "4i", 0.1079, 0, 0.7382], ["F", "4i", 0.3676, 0, 0.2625], ["F", "8j", 0.1296, 0.2111, 0.2492]], "relaxed_in": "r²SCAN+U+rVV10 (U = 2.3 eV on Co)", "starting_structure": "a calculated one from the Alexandria database"}, "values": {"log_moment_slope_with_log_volume": -0.01, "hydrostatic_bulk_modulus_GPa": 65.1}, "ground_state": {"method": "r²SCAN+U+rVV10", "program": "dft", "energy_above_hull_meV_per_atom": 131, "magnetic_order": "ferromagnetic", "kind_of_order_is_decided_in_this_method": false}, "notes_on_the_results": {"notes": ["With 2% less and more volume (steps of 0.02 in ln V), and the shape and atoms relaxed, in the same magnetic order, the pressure changes by +1.42 and −1.18 GPa, which is a bulk modulus of 65.1 GPa. Each 1% of volume changes a by 0.56%, b by 0.25% and c by 0.09%, and the angles too.", "The integral of the spin density's size, which is 0.38 μB per atom, changes by +0.03% when squeezed and by −0.02% when stretched, so d ln m/d ln V is −0.01. The net moment changes by −0.012 and +0.011 μB per formula unit.", "The remaining notes are on the crystal's structure and ground state.", "The crystal lies 131 meV per atom above another structure of this formula, one built by analogy with a form of NiAu₂F₈, in space group P2_1/c.", "The magnetic order is undecided, since the lowest states are too close to rank with confidence.", "The crystal comes out as a metal with its U, which suits insulators: a U favours moments, and an order of charges or orbitals that would open a gap can be missed."]}, "run_times": {"this_property": ["r²SCAN+U+rVV10 relaxation in a fixed cell, 9 runs (11 atoms, 600 k-points, spin-polarised): from 23 s (3 steps) to 2.5 min (4 steps) on 16 vCPUs, summing to 11 min."]}}